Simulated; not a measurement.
{"formula": "BaDyFe4O7", "space_group": "P2_1", "property": "relaxed structure and formation energy", "method": {"name": "r²SCAN+U (U = 2.5 eV on Fe)", "program": "our DFT code", "known_error": "On oxides and halides with a U in our tests, it missed measured formation enthalpies by 0.03 eV per atom and volumes by 1% on average. Its competing phases and elements may have used any of our builds. Put on one zero, their energies agreed within 0.13 meV per atom in nine of ten, but about one magnetic run in fifty ended in another state."}, "notes": ["A learned potential took the relaxation's first steps, and DFT finished it. No distortion of lower symmetry was looked for, except any that an order of spins or orbitals brings, so the crystal may be unstable against one.", "The hull is built from a list of measured and predicted phases of these elements, in the same method. Most of those were relaxed by a learned potential and then loosely by DFT, which in a few left the potential's cell as it was.", "The energies of the metals with a U, and of O₂, F₂ and Cl₂, each have a shift that is fitted to measured formation enthalpies.", "A label such as Fe1 counts that element's sites, in the structure's order.", "The formation energy is relative to bcc Ba, hcp Dy (taken without spin, though weak 5d moments would lower that metal by about 20 meV per atom in r²SCAN with 4f frozen), Fe's fitted energy and O₂'s fitted energy.", "Dy is calculated as trivalent, with its 4f electrons held in the core, so their moment and levels are left out. Its PAW file is pslibrary's, regenerated with an added f projector that was set by agreement with VASP.", "Holding 4f in the core leaves false steps in formation energy from one lanthanide to the next. In our tests against measurement, and relative to La₂O₃, the sesquioxides in plain r²SCAN are bound too weakly by 0.4 eV for each Pr, 0.25 for Nd and 0.1 for Sm, and too strongly by up to 0.1 for Tb to Er and 0.2 for Tm. Gd's and Lu's, with 4f in the valence, are 0.15 and 0.2 too weak on that scale. The steps are smaller in alloys. The energy above the hull mostly cancels these steps. A frozen 4f shell overstates the lanthanides' contraction. In our r²SCAN tests against measured cells, insulators' volumes were typically 2% too large with Pr or Nd and 1 to 2% too small with Dy to Tm, against 0.5% too large with Y, La or Lu.", "In our tests on oxides, the gap in r²SCAN with a U missed measured ones by 0.5 eV on average, and was about as often too wide as too narrow.", "r²SCAN+U can choose the wrong magnetic order, or give one to a crystal that really has none.", "With a U, an order of the d orbitals can distort a crystal far more than it really does."], "caution": "Some of these results are doubtful; see the notes after them.", "values": {"formation_energy_eV_per_atom": -2.241, "energy_above_hull_meV_per_atom": 45, "band_gap_eV": 1.67, "gap_is_direct": false, "least_direct_gap_eV": 1.78, "density_g_per_cm3": 5.84, "volume_Å3_per_atom": 13.9, "magnetic_order_without_4f_moments": "ferrimagnetic", "kind_of_order_is_decided_in_this_method": true, "net_moment_without_4f_moments_μB_per_formula_unit": 1.0, "dimensions_of_bonding": 3, "is_polar": true, "nearest_neighbours_Å": {"Fe–O": 1.88, "Dy–O": 2.24, "Ba–O": 2.71}, "neighbours": {"Ba": "9 O (6 at 2.71 to 2.86 and 3 at 3.37 to 3.45 Å) [2 more O at 3.61 to 3.69 Å]", "Dy": "6 O at 2.24 to 2.32 Å [DyO₆ octahedron, angles 82 to 102°]", "Fe1": "4 O (1 at 1.88 and 3 at 1.90 Å) [FeO₄ tetrahedron, angles 106 to 113°]", "Fe2, Fe3 and Fe4": "4 O at 1.94 to 2.07 Å [FeO₄ tetrahedron, angles 97 to 129°]", "O1, O2, O6 and O7": "2 Fe at 1.88 to 2.05 Å, 1 Dy at 2.24 to 2.31 Å and 1 Ba at 2.71 to 2.84 Å", "O3 and O5": "2 Fe at 1.90 to 1.98 Å (101 to 104° apart), 1 Dy at 2.24 to 2.32 Å and 2 Ba (1 at 2.82 to 2.86 and 1 at 3.44 to 3.45 Å)", "O4": "4 Fe at 1.90 to 2.07 Å"}, "shortest_distances_of_other_pairs_Å": {"Fe–Fe": 3.01, "Ba–Fe": 3.54, "Dy–Fe": 3.57, "Ba–Dy": 3.75}, "lowest_mixture_of_other_formulas": [{"formula": "BaFe2O4", "space_group": "Cmc2_1", "share_of_atoms": 0.538, "formation_energy_eV_per_atom": -2.172, "structure_is_from": "the Materials Project"}, {"formula": "DyFeO3", "space_group": "Pnma", "share_of_atoms": 0.385, "formation_energy_eV_per_atom": -2.902, "structure_is_from": "the Materials Project"}, {"formula": "Fe", "share_of_atoms": 0.077}], "energy_above_that_mixture_meV_per_atom": 45}, "structure": {"cell": {"a": 6.264, "b": 9.175, "c": 6.289, "beta": 91}, "sites": [["Ba", "2a", 0.2308, 0, 0.2655], ["Dy", "2a", 0.2462, 0.2522, 0.7522], ["Fe", "2a", 0.0087, 0.8739, 0.7678], ["Fe", "2a", 0.2433, 0.6263, 0.4942], ["Fe", "2a", 0.2836, 0.6301, 0.9731], ["Fe", "2a", 0.4971, 0.8701, 0.7299], ["O", "2a", 0.0291, 0.2421, 0.4581], ["O", "2a", 0.0481, 0.7786, 0.0343], ["O", "2a", 0.2192, 0.4959, 0.74], ["O", "2a", 0.2379, 0.495, 0.2322], ["O", "2a", 0.2441, 0.0001, 0.7195], ["O", "2a", 0.438, 0.2194, 0.0567], ["O", "2a", 0.457, 0.7763, 0.4368]], "relaxed_in": "r²SCAN+U (U = 2.5 eV on Fe)", "before_relaxation": {"source": "a calculated one from the Materials Project", "space_group": "F-43m", "cell": {"a": 9.094}, "sites": [["Ba", "4a", 0, 0, 0], ["Dy", "4c", 0.25, 0.25, 0.25], ["Fe", "16e", 0.6282, 0.6282, 0.6282], ["O", "4b", 0.5, 0.5, 0.5], ["O", "24g", 0.0019, 0.25, 0.25]]}}, "notes_on_the_results": {"notes": ["The crystal's relaxation began in space group F-43m with 13 atoms in the primitive cell, and didn't keep that symmetry.", "Through its 9 O, Ba shares a face with 1 Dy, edges with 3 Dy and 6 Fe, and corners with 6 Ba and 6 Fe. Through its 6 O, Dy shares a face with 1 Ba, edges with 3 Ba, and corners with 12 Fe. Through their 4 O, Fe1 and Fe2 each share edges with 2 Ba, and corners with 1 Ba, 3 Dy and 6 Fe (Fe–O–Fe 101 to 118°). Through their 4 O, Fe3 and Fe4 each share an edge with 1 Ba, and corners with 2 Ba, 3 Dy and 6 Fe (Fe–O–Fe 101 to 118°).", "Another structure of this formula, one from the Materials Project in space group P1, lies 6 meV per atom above the crystal.", "The lowest calculated mixture of competing phases rests on the fitted energy of Fe, with which that metal's compounds are usually off by 0.1 eV for each of its atoms, and seldom by over 0.3. Alloys and other metal-rich compounds of Fe are left out in r²SCAN+U, and one of them might lower the mixture.", "Occupations of the d shells' natural orbitals, out of 1 for each spin, with U = 2.5 eV on Fe: Fe3, majority 1.00 × 2, 0.99 × 2, 0.98 and minority 0.93, 0.13, 0.11, 0.08, 0.05; Fe2, majority 1.00, 0.99 × 2, 0.98 × 2 and minority 0.97, 0.14, 0.09, 0.07, 0.06; Fe1, majority 1.00 × 2, 0.99 × 3 and minority 0.26, 0.23, 0.21, 0.12 × 2; Fe4, majority 1.00, 0.99 × 3, 0.97 and minority 0.98, 0.14, 0.09, 0.07, 0.06.", "The electrons with a U may settle in several states, and this is the lowest that a search found in this cell. The orbitals with a U have less symmetry than the starting structure, and the atoms were free to follow.", "The band gap runs from the top of the valence bands at a point near k = (0.45, 0, 0.31) in the majority spin to the bottom of the conduction bands at the zone-boundary point k = (0.5, 0, −0.5) in the other. At their nearest, the two edges' k-points lie 0.20 Å⁻¹ apart. The least direct gap within one spin lies at a point near k = (0.19, 0.18, −0.04). Here k is in the reciprocal axes of the conventional cell."]}, "run_times": {"relaxation_and_ground_state": ["The learned potential PET-OMat, first guess at the structure, which DFT may not use (13 atoms): 7 s on 4 vCPUs (AMD EPYC).", "Our DFT code, r²SCAN+U single point, 12 runs (spin-polarised): from 42 s (13 atoms, 4×4×4 k-mesh) to 7.9 min (26 atoms, 18 k-points, light settings) on 4 vCPUs (AMD EPYC), summing to 30 min.", "Our DFT code, r²SCAN+U single point, 14 runs (spin-polarised): from 41 s (26 atoms, 30 k-points, light settings) to 14 min (26 atoms, 96 k-points) on 16 vCPUs (AMD EPYC), summing to 56 min.", "Our DFT code, r²SCAN+U search for the lowest filling of the orbitals, 4 runs (spin-polarised, light settings): from 69 s (13 atoms, 16 k-points) to 7.5 min (26 atoms, 8 k-points) on 4 vCPUs (AMD EPYC), summing to 19 min.", "Our DFT code, r²SCAN+U single point, 27 runs: from 12 s (13 atoms, 48 k-points, light settings) to 59 s (26 atoms, 24 k-points, spin-polarised, light settings) on 4 vCPUs, summing to 14 min.", "Our DFT code, r²SCAN+U single point, 19 runs (spin-polarised): from 16 s (26 atoms, 30 k-points, light settings) to 69 s (26 atoms, 96 k-points) on 16 vCPUs (AMD EPYC), summing to 11 min.", "Our DFT code, r²SCAN+U relaxation, 16 runs (spin-polarised): from 31 s (13 atoms, 5×5×5 k-mesh, 9 steps) to 5.8 min (26 atoms, 72 k-points, 19 steps) on 16 vCPUs (AMD EPYC), summing to 46 min.", "Our DFT code, r²SCAN+U relaxation, with its SCF unconverged (13 atoms, 5×5×5 k-mesh, spin-polarised): 3.4 min on 16 vCPUs (AMD EPYC).", "Our DFT code, r²SCAN+U relaxation, 2 runs (spin-polarised): 26 min (26 atoms, 60 k-points, 14 steps) and 60 min (13 atoms, 5×5×5 k-mesh, 32 steps) on 16 vCPUs (AMD EPYC).", "Our DFT code, r²SCAN+U single point with band energies, 3 runs (26 atoms, 96 k-points, spin-polarised): from 50 s (bands at 15 k-points) to 99 s (bands at 89 k-points) on 16 vCPUs (AMD EPYC), summing to 3.6 min.", "Together these used 59 vCPU-hours."]}}